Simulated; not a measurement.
{"formula": "Ti2GeC", "space_group": "P6_3/mmc", "property": "relaxed structure and ground state", "method": {"name": "OFR2", "program": "VASP 6.6.1", "in_general": "The crystal is relaxed with density functional theory in VASP, a plane-wave PAW code, using OFR2, a meta-GGA functional that takes the density's Laplacian in place of the orbitals' kinetic energy, with spin. DFT starts from a learned potential's guess (PET-MAD or PET-OMat) where that lies near the starting structure, and from the starting structure too where the guess goes far. A few collinear magnetic orders are tried wherever a moment survives, and the relaxation keeps the starting symmetry unless such an order lowers it. All this is at 0 K, for perfectly ordered crystals, without zero-point energy, spin–orbit coupling, a Hubbard U or long-range dispersion forces. VASP gives the energies, forces and stresses, and our own optimiser moves the atoms and the cell, with the stress corrected for the finite cutoff. In our tests 14 of 17 magnets with up to four atoms gave a result, for 4 to 38 core-hours each, and most larger ones hadn't after three hours on 16 CPUs. Its stress missed its energy's slope by enough to move the volumes of elemental H, Mn and Fe by 4 to 5%, and its forces on Zr were noisy by up to 0.08 eV/Å. Two elements that it doesn't take here converged in it to energies that seem too low by over 0.1 eV per atom, and a compound could do the same.", "caveats": ["In our tests this functional took one or more elements, which it isn't run on, to energies that seem too low by over 0.1 eV per atom. A compound could do the same."]}, "values": {"volume_Å3_per_atom": 13.15, "density_g_per_cm3": 5.7, "formation_energy_eV_per_atom": -0.905, "band_gap_eV": 0.0, "magnetic_order": "none"}, "structure": {"cell": {"a": 3.076, "c": 12.837}, "sites": [["Ti", "4f", "1/3", "2/3", 0.59], ["Ge", "2c", "1/3", "2/3", 0.25], ["C", "2a", 0, 0, 0]], "relaxed_in": "OFR2", "starting_structure": "a calculated one from the Materials Project", "before_relaxation": {"space_group": "P6_3/mmc", "cell": {"a": 3.087, "c": 12.916}, "sites": [["Ti", "4f", "1/3", "2/3", 0.5893], ["Ge", "2c", "1/3", "2/3", 0.25], ["C", "2a", 0, 0, 0]]}}, "notes_on_the_results": {"notes": ["Relaxed Ti₂GeC: space group P6_3/mmc, 8 atoms in the primitive cell, 13.15 Å³ per atom, 5.70 g/cm³", "Neighbours: Ti has 3 C at 2.12 Å, 3 Ge at 2.72 Å and 9 Ti (3 at 2.91 and 6 at 3.08 Å). Ge has 6 Ti at 2.72 Å and 6 Ge at 3.08 Å [anticuboctahedron]. C has 6 Ti at 2.12 Å [CTi₆ octahedron, angles 87 to 93°].", "Formation energy: −0.905 eV per atom, from hcp Ti (space group P6_3/mmc), Ge (space group Fd-3m) and graphite (space group P6_3/mmc).", "Magnetism: no moments. No lower state came from starting with parallel spins.", "Band gap (OFR2): none, so it is a metal. The density of states at the Fermi level, averaged over about 0.1 eV, is 0.44 per eV per atom."]}, "run_times": {"this_calculation": ["VASP, OFR2 single point, 4 runs (8 atoms): from 2.1 min (300 k-points, light settings) to 4.7 min (507 k-points) on 4 vCPUs (AMD EPYC), summing to 13 min.", "The learned potential PET-OMat, finite-difference Hessian to precondition DFT's relaxation, 2 runs (8 atoms): 9 to 10 s each on 4 vCPUs (AMD EPYC).", "VASP, OFR2 relaxation, 2 runs (8 atoms): 2.5 min (507 k-points, 3 steps) and 4.2 min (300 k-points, 4 steps) on 16 vCPUs.", "VASP, OFR2 single point with band energies (8 atoms, 507 k-points, bands at 114 k-points): 2.2 min on 16 vCPUs (Intel Xeon).", "Together these used 3.3 vCPU-hours."]}}